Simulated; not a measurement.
{"formula": "Cu2MnF8", "space_group": "I-42m", "property": "relaxed structure and formation energy", "method": {"name": "r²SCAN+U (U = 1.7 eV on Mn)", "program": "dft", "known_error": "On oxides and halides with a U in our tests, it missed measured formation enthalpies by 0.03 eV per atom and volumes by 1% on average. Its competing phases and elements may have used any of our builds. Put on one zero, their energies agreed within 0.13 meV per atom in nine of ten, but about one magnetic run in fifty ended in another state."}, "notes": ["The hull is built from a list of measured and predicted phases of these elements, in the same method. Most of those were relaxed by a learned potential and then loosely by DFT, which in a few left the potential's cell as it was.", "The energies of the metals with a U, and of O₂, F₂ and Cl₂, each have a shift that is fitted to measured formation enthalpies.", "In our tests on fluorides of Cr and Co, the method favoured the metal's higher valence by about 0.2 eV per metal atom, which bears on the energy above the hull.", "A label such as F1 counts that element's sites, in the structure's order.", "The formation energy is relative to fcc Cu, Mn's fitted energy and F₂'s fitted energy.", "Our list of phases has no other structure of this formula, so none was compared.", "Its gap is called direct or indirect in the zone of the magnetic cell, which is twice as large as the crystal's primitive cell and folds its bands.", "r²SCAN+U can choose the wrong magnetic order, or give one to a crystal that really has none."], "caution": "Some of these results are doubtful; see the notes after them.", "structure": {"cell": {"a": 4.587, "c": 10.867}, "sites": [["Cu", "4e", 0, 0, 0.3183], ["Mn", "2a", 0, 0, 0], ["F", "8i", 0.2074, 0.2074, 0.1854], ["F", "8i", 0.2241, 0.2241, 0.4323]], "relaxed_in": "r²SCAN+U (U = 1.7 eV on Mn)", "before_relaxation": {"source": "a calculated one from the Open Quantum Materials Database", "space_group": "I-4", "cell": {"a": 4.574, "c": 10.355}, "sites": [["Cu", "4e", 0, 0, 0.3217], ["Mn", "2a", 0, 0, 0], ["F", "8g", 0.1899, 0.2123, 0.1769], ["F", "8g", 0.2102, 0.7438, 0.5604]]}}, "values": {"formation_energy_eV_per_atom": -2.04, "energy_above_hull_meV_per_atom": 117, "band_gap_eV": 0.45, "gap_is_direct": true, "least_direct_gap_eV": 0.45, "density_g_per_cm3": 4.85, "volume_Å3_per_atom": 10.39, "magnetic_order": "antiferromagnetic", "kind_of_order_is_decided_in_this_method": true, "net_moment_μB_per_formula_unit": 0.0, "dimensions_of_bonding": 3, "is_polar": false, "nearest_neighbours_Å": {"Cu–F": 1.9, "Mn–F": 1.93}, "neighbours": {"Cu": "6 F (2 at 1.90, 2 at 1.91 and 2 at 1.97 Å) [CuF₆ octahedron, angles 86 to 99°]", "Mn": "8 F (4 at 1.93 and 4 at 2.42 Å) [distorted MnF₈ triangular dodecahedron]", "F1": "2 Cu at 1.90 and 1.97 Å (134° apart) and 1 Mn at 2.42 Å", "F2": "1 Cu at 1.91 Å and 1 Mn at 1.93 Å (Cu–F–Mn 162°)"}, "shortest_distances_of_other_pairs_Å": {"Cu–Mn": 3.46, "Cu–Cu": 3.57}, "lowest_mixture_of_other_formulas": [{"formula": "CuMnF6", "space_group": "R-3", "share_of_atoms": 0.727, "formation_energy_eV_per_atom": -2.273, "structure_is_from": "OQMD"}, {"formula": "CuF2", "space_group": "P2_1/c", "share_of_atoms": 0.273, "formation_energy_eV_per_atom": -1.847, "structure_is_from": "the Materials Project"}], "energy_above_that_mixture_meV_per_atom": 117}, "notes_on_the_results": {"notes": ["DFT reaches this structure both by itself and after a learned potential has taken the relaxation's first steps. Its relaxation looked for no distortion of lower symmetry, except any that an order of spins or orbitals brings. A separate calculation of its harmonic phonons, in the same method, gave an imaginary mode. That may mean that the crystal would distort at 0 K, but in a metal or a magnet it can also be only an error of that calculation. These values are for the structure as given.", "The crystal's relaxation began in space group I-4 with 11 atoms in the primitive cell, and ended within 0.03 Å of the higher symmetry of space group I-42m.", "Through its 6 F, Cu shares an edge with 1 Mn, and corners with 4 Cu (Cu–F–Cu 134°) and 4 Mn. Through its 8 F, Mn shares edges with 2 Cu, and corners with 8 Cu.", "Occupations of the d shells' natural orbitals, out of 1 for each spin, with U = 1.7 eV on Mn: Mn, majority 0.99, 0.97, 0.96 × 2, 0.69 and minority 0.12, 0.07 × 2, 0.06, 0.05.", "The electrons with a U may settle in several states, and this is the lowest that a search found in this cell.", "The crystal has moments on Cu, which has no U, and in our tests on such compounds the gap in r²SCAN+U was typically a third of HSE06's."]}, "run_times": {"relaxation_and_ground_state": ["The learned potential PET-OMat, first guess at the structure, which DFT may not use (11 atoms): 11 s on 4 vCPUs (AMD EPYC).", "r²SCAN+U single point, 17 runs (spin-polarised): from 10 s (11 atoms, 75 k-points) to 39 s (11 atoms, 243 k-points, light settings) on 4 vCPUs (AMD EPYC), summing to 6.9 min.", "r²SCAN+U single point, 7 runs (spin-polarised): from 15 s to 25 s (both of those: 22 atoms, 128 k-points, light settings) on 16 vCPUs (AMD EPYC), summing to 2.4 min.", "r²SCAN+U search for the lowest filling of the orbitals, 3 runs (spin-polarised, light settings): from 15 s (11 atoms, 32 k-points) to 26 s (22 atoms, 16 k-points) on 4 vCPUs (AMD EPYC), summing to 60 s.", "r²SCAN+U relaxation, 3 runs (spin-polarised): from 25 s (11 atoms, 144 k-points, 6 steps) to 29 s (11 atoms, 432 k-points, 8 steps) on 16 vCPUs (AMD EPYC), summing to 82 s.", "r²SCAN+U single point with band energies, 2 runs (22 atoms, 192 k-points, spin-polarised): 15 s (bands at 11 k-points) and 31 s (bands at 78 k-points) on 16 vCPUs (AMD EPYC).", "Together these used 1.7 vCPU-hours."]}}